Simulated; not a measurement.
{"formula": "Cu3ZnCr4O12", "space_group": "Im-3", "property": "relaxed structure and formation energy", "method": {"name": "r²SCAN+U (U = 1 eV on Cr)", "program": "dft", "known_error": "On oxides and halides with a U in our tests, it missed measured formation enthalpies by 0.03 eV per atom and volumes by 1% on average. Its competing phases and elements may have used any of our builds. Put on one zero, their energies agreed within 0.13 meV per atom in nine of ten, but about one magnetic run in fifty ended in another state."}, "notes": ["A learned potential took the relaxation's first steps, and DFT finished it. No distortion of lower symmetry was looked for, except any that an order of spins or orbitals brings, so the crystal may be unstable against one.", "The hull is built from a list of measured and predicted phases of these elements, in the same method. Most of those were relaxed by a learned potential and then loosely by DFT, which in a few left the potential's cell as it was.", "The energies of the metals with a U, and of O₂, F₂ and Cl₂, each have a shift that is fitted to measured formation enthalpies.", "The states at the Fermi level are averaged over about 0.1 eV.", "The formation energy is relative to fcc Cu, hcp Zn, Cr's fitted energy and O₂'s fitted energy.", "Our list of phases has no other structure of this formula, so none was compared.", "r²SCAN binds monovalent Cu in oxides too weakly against divalent Cu and the metal, by about 0.1 eV for each Cu atom in our test against measurement. So it makes Cu₂O unstable against CuO and Cu, though the real one is stable.", "r²SCAN+U can choose the wrong magnetic order, or give one to a crystal that really has none."], "caution": "Some of these results are doubtful; see the notes after them.", "structure": {"cell": {"a": 7.201}, "sites": [["Cu", "6b", 0, 0.5, 0.5], ["Zn", "2a", 0, 0, 0], ["Cr", "8c", 0.25, 0.25, 0.25], ["O", "24g", 0, 0.1724, 0.308]], "relaxed_in": "r²SCAN+U (U = 1 eV on Cr)", "before_relaxation": {"source": "a calculated one from the Alexandria database", "space_group": "Im-3", "cell": {"a": 7.351}, "sites": [["Cu", "6b", 0, 0.5, 0.5], ["Zn", "2a", 0, 0, 0], ["Cr", "8c", 0.25, 0.25, 0.25], ["O", "24g", 0, 0.1686, 0.3104]]}}, "values": {"formation_energy_eV_per_atom": -1.594, "energy_above_hull_meV_per_atom": 89, "band_gap_eV": 0.0, "states_at_fermi_level_per_eV_per_atom": 0.5, "unenhanced_sommerfeld_coefficient_mJ_per_K2_per_mol_of_atoms": 1.18, "density_g_per_cm3": 5.83, "volume_Å3_per_atom": 9.34, "magnetic_order": "antiferromagnetic", "kind_of_order_is_decided_in_this_method": true, "net_moment_μB_per_formula_unit": 0.0, "dimensions_of_bonding": 3, "is_polar": false, "nearest_neighbours_Å": {"Cu–O": 1.86, "Cr–O": 1.93, "Zn–O": 2.54}, "neighbours": {"Cu": "4 O at 1.86 Å [CuO₄ square, angles 84 to 96°]", "Zn": "12 O at 2.54 Å [ZnO₁₂ icosahedron]", "Cr": "6 O at 1.93 Å [CrO₆ octahedron]", "O": "1 Cu at 1.86 Å, 2 Cr at 1.93 Å and 1 Zn at 2.54 Å"}, "shortest_distances_of_other_pairs_Å": {"Cu–Cr": 3.12, "Zn–Cr": 3.12, "Cu–Cu": 3.6, "Cu–Zn": 3.6, "Cr–Cr": 3.6}, "lowest_mixture_of_other_formulas": [{"formula": "CrO2", "space_group": "P4_2/mnm", "share_of_atoms": 0.375, "formation_energy_eV_per_atom": -2.077, "structure_is_from": "the Materials Project"}, {"formula": "CuO", "space_group": "C2/c", "share_of_atoms": 0.3, "formation_energy_eV_per_atom": -0.845, "structure_is_from": "the Materials Project"}, {"formula": "ZnCr2O4", "space_group": "Fd-3m", "share_of_atoms": 0.175, "formation_energy_eV_per_atom": -2.261, "structure_is_from": "the Materials Project"}, {"formula": "ZnCrO4", "space_group": "Cmcm", "share_of_atoms": 0.15, "formation_energy_eV_per_atom": -1.701, "structure_is_from": "the Materials Project"}], "energy_above_that_mixture_meV_per_atom": 89}, "notes_on_the_results": {"notes": ["Through its 4 O, Cu shares edges with 2 Zn, and corners with 8 Cr. Through its 12 O, Zn shares faces with 8 Cr, and edges with 6 Cu. Through its 6 O, Cr shares faces with 2 Zn, and corners with 6 Cu and 6 Cr (Cr–O–Cr 138°).", "Occupations of the d shells' natural orbitals, out of 1 for each spin, with U = 1 eV on Cr: Cr, majority 0.92 × 2, 0.87, 0.33 × 2 and minority 0.27 × 2, 0.15, 0.12 × 2.", "The electrons with a U may settle in several states, and this is the lowest that a search found in this cell.", "Its Fermi level lies about 0.2 eV below a gap of about 0.5 eV, with 2 holes between them for every 40 atoms.", "The crystal comes out as a metal with its U, which suits insulators: a U favours moments, and an order of charges or orbitals that would open a gap can be missed."]}, "run_times": {"relaxation_and_ground_state": ["The learned potential PET-OMat, first guess at the structure, which DFT may not use (20 atoms): 12 s on 4 vCPUs (AMD EPYC).", "r²SCAN+U single point, 13 runs: from 6 s (20 atoms, 6×6×6 k-mesh, light settings) to 58 s (40 atoms, 3×3×3 k-mesh, spin-polarised, light settings) on 4 vCPUs, summing to 5.1 min.", "r²SCAN+U single point, 17 runs (spin-polarised, light settings): from 14 s (20 atoms, 6×6×6 k-mesh) to 68 s (40 atoms, 108 k-points) on 16 vCPUs (Intel Xeon), summing to 8.6 min.", "r²SCAN+U search for the lowest filling of the orbitals, 2 runs (spin-polarised, light settings): 30 s (40 atoms, 2×2×2 k-mesh) and 2.3 min (20 atoms, 3×3×3 k-mesh) on 4 vCPUs (Intel Xeon).", "r²SCAN+U relaxation, 4 runs (spin-polarised): from 23 s (20 atoms, 8×8×8 k-mesh, 2 steps) to 41 s (40 atoms, 5×5×5 k-mesh, 6 steps) on 16 vCPUs (Intel Xeon), summing to 1.9 min.", "r²SCAN+U single point with band energies (40 atoms, 250 k-points, bands at 65 k-points, spin-polarised): 42 s on 16 vCPUs (Intel Xeon).", "Together these used 3.5 vCPU-hours."]}}